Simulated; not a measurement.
{"material": "amorphous La₂Hf₂O₇", "defect": "holes trapped by the film itself, singly and as a closed-shell pair", "method": "These results are calculated by density functional theory, in the hybrid HSE06 unless a key names another functional. The film is modelled by 6 periodic cells, with no surface, which were chosen from 8 for a low energy and a wide gap. First the learned potential PET-MAD-S 1.6 quenched them from the melt at about 80 K/ps, with springs to keep hot anions from pairing. r²SCAN then aged each by keeping whichever of over 100 local disturbances lowered it, and r²SCAN+rVV10 relaxed it to zero stress. Plain r²SCAN then relaxed its atoms once more. Each site is one cell, with the deepest trap that was found in it at each charge. A pair can lie elsewhere than a single carrier, or switch several bonds, so U needn't be one trap's. Our plane-wave PAW DFT code relaxed each charge at fixed volume and spin, first in r²SCAN (500 eV) from distorted starts and from the neighbouring charges' structures, and then in HSE06 (450 eV) from the best of those, at Γ. Spin–orbit coupling and zero-point motion are left out. Charged cells have Kumagai and Oba's correction, and vertical levels that of Gake et al., both in our own code, with the film's dielectric constants from perturbation theory in r²SCAN, at Γ in one to three of its cells.", "known_error": "In our tests, mostly on vacancies, H and main-group guests in oxides and nitrides, a site's thermodynamic level in HSE06 moved by 0.05 eV in VASP at the same structures (root mean square), by 0.2 in a cell four times as large, and by 0.2 with 60% more starts, which moved a mean of six sites by 0.1. Most hardly moved, and a few by 1 eV or more. Those starts moved HSE06's vertical levels by 0.4 eV, and formation energies in both HSE06 and r²SCAN by 0.2, apart from two sites in Si₃N₄. Where we compared them, HSE06's gaps of such cells lay from about 1.5 eV under measured ones (SiO₂ and AlN) to about 1 over (Nb₂O₅), so whether a level near an edge is in a real film's gap isn't settled.", "check_against_measurements": "In HSE06, eleven vertical levels in amorphous oxides were 0.9 eV from measured absorption, photoemission and detrapping energies (root mean square), which misses our bar of 0.6, though an absorption also has the attraction that these leave out. The error in a change was 1.2 eV, against 2.1 for predicting none. HSE06's thermodynamic levels in two silicate glasses failed against redox potentials in melts: under 80% of pairs were in order, and changes were worse than predicting none. A melt compensates each charge and these cells don't, and the errors follow the defect's charge, by about 1 eV for each unit.", "definitions": "A level is the Fermi level at which two relaxed charges are equal in energy, whatever barrier lies between them. A vertical level keeps the atoms of its first charge, and has no attraction between electron and hole. Each method's edges are its own highest filled and lowest empty levels of the same cell with nothing added. They can be tail states, and they and the film's own traps can lie on the miscoordinated atoms that a fast quench leaves. U is the level at which a charge gains an electron less that at which it loses one. A carrier counts as spread if under about half of it lies in a sphere of 15 atoms' volume. So small a cell can't hold a shallow, hydrogen-like state. A state with no unpaired electron is spin-restricted. Each method has its own state of each charge, which is the lowest that it found, except that one with a spread carrier has to be 0.7 eV lower to count. Charges that weren't tried can be lower, as the film itself can trap further carriers. A bond is any contact within 0.45 Å of the covalent radii's sum that no third atom bridges at over 80°. An atom's spin or share is that in its Voronoi cell.", "charges_tried": ["+2", "+1", "0"], "site": "1 of 6", "the_host_cells_atoms_by_number_of_bonds_in_r2scan": {"Hf": {"6": 19, "7": 1}, "La": {"5": 1, "6": 3, "7": 10, "8": 6}, "O": {"3": 19, "4": 50, "5": 1}}, "structure_before_relaxing_made_from_the_r2scan_host": {"lattice_angstrom": [[11.608, 0.095, 0.041], [0.098, 11.899, -0.053], [0.039, -0.054, 11.783]], "positions_angstrom": {"Hf1": [2.3, 10.76, 7.06], "Hf2": [0.79, 4.84, 4.9], "Hf3": [5.36, 8.16, 6.42], "Hf4": [9.33, 5.96, 0.59], "Hf5": [12.0, 3.34, 2.04], "Hf6": [7.18, 4.64, 6.72], "Hf7": [10.53, 9.94, 8.45], "Hf8": [11.01, 7.3, 10.28], "Hf9": [6.46, 11.43, 2.83], "Hf10": [2.31, 1.45, 9.1], "Hf11": [8.48, 4.21, 9.74], "Hf12": [7.86, 10.2, 6.38], "Hf13": [11.11, 9.93, 4.59], "Hf14": [5.86, 2.86, 3.51], "Hf15": [9.37, 4.67, 3.54], "Hf16": [5.29, 5.91, 8.94], "Hf17": [5.64, 5.4, 0.43], "Hf18": [10.75, 1.04, 11.01], "Hf19": [11.95, 11.83, 1.99], "Hf20": [5.27, 2.53, 9.49], "La21": [11.95, 7.47, 2.62], "La22": [5.07, 8.8, 0.74], "La23": [3.11, 9.66, 3.96], "La24": [3.27, 1.43, 1.13], "La25": [8.85, 1.22, 4.67], "La26": [11.21, 3.37, 7.79], "La27": [3.75, 5.93, 3.11], "La28": [5.24, 10.35, 9.31], "La29": [2.32, 4.95, -1.04], "La30": [9.91, 7.21, 6.02], "La31": [0.83, 1.23, 5.16], "La32": [8.38, 0.95, 8.76], "La33": [7.75, 7.97, 9.56], "La34": [5.32, 0.71, 6.45], "La35": [3.8, 4.11, 6.44], "La36": [8.78, 10.27, 12.15], "La37": [7.78, 2.22, 0.89], "La38": [1.71, 7.23, 7.32], "La39": [1.63, 10.26, 10.71], "La40": [7.38, 8.02, 3.5], "O41": [5.92, 3.92, 1.78], "O42": [-0.69, 1.63, 12.9], "O43": [8.58, 3.53, 7.79], "O44": [11.54, 5.56, 6.75], "O45": [3.67, 5.67, 0.75], "O46": [4.19, 15.46, 3.96], "O47": [1.38, 4.94, 2.91], "O48": [5.87, 10.18, 6.88], "O49": [4.84, 4.4, 10.46], "O50": [3.82, 1.71, 10.62], "O51": [5.62, 1.35, 1.9], "O52": [7.48, 5.73, 8.66], "O53": [8.1, 0.23, 2.09], "O54": [2.48, 5.85, 5.37], "O55": [5.7, 3.97, 8.1], "O56": [7.17, 2.68, 10.26], "O57": [1.06, -1.17, 5.42], "O58": [7.46, 10.51, 4.42], "O59": [8.72, 0.52, 11.18], "O60": [1.48, 3.27, 9.17], "O61": [9.97, 2.69, 9.98], "O62": [3.13, 11.29, 8.85], "O63": [11.04, 11.21, 0.35], "O64": [1.2, 12.61, 10.5], "O65": [1.77, 3.29, 0.6], "O66": [10.79, 6.0, 4.16], "O67": [0.92, 9.56, 8.04], "O68": [3.4, 5.74, 8.36], "O69": [8.04, 3.09, 3.33], "O70": [9.97, 9.96, 6.36], "O71": [3.36, 8.91, 6.64], "O72": [5.82, 6.83, 1.88], "O73": [8.41, 5.35, 5.27], "O74": [10.23, 4.37, 1.59], "O75": [0.47, -2.08, 2.81], "O76": [10.11, 7.82, 8.42], "O77": [3.9, 2.15, 7.91], "O78": [10.5, -0.09, 9.21], "O79": [8.98, 7.74, 11.55], "O80": [10.99, 9.3, 10.36], "O81": [1.21, 6.81, 9.69], "O82": [12.95, 1.63, 2.8], "O83": [5.53, 7.96, 8.49], "O84": [10.8, 11.91, 3.81], "O85": [3.54, 11.6, 5.65], "O86": [11.29, 6.77, 0.47], "O87": [1.33, 0.75, 7.48], "O88": [7.07, 9.62, 1.88], "O89": [7.77, 0.34, 6.58], "O90": [7.76, 4.86, -0.12], "O91": [0.42, 8.12, 5.25], "O92": [6.01, 0.71, 8.83], "O93": [3.73, 9.47, 10.88], "O94": [9.95, 5.5, 10.23], "O95": [1.49, 3.3, 5.99], "O96": [6.71, 9.75, -0.85], "O97": [11.01, 3.4, 4.01], "O98": [6.22, 1.01, 4.32], "O99": [8.61, 6.21, 2.43], "O100": [5.6, 6.07, 6.63], "O101": [8.39, 10.16, 8.48], "O102": [2.1, 11.41, 1.05], "O103": [6.24, 3.32, 5.58], "O104": [7.49, 8.18, 6.09], "O105": [-1.85, 8.52, 3.77], "O106": [2.62, 7.84, 2.62], "O107": [5.87, 6.81, 10.77], "O108": [10.42, 1.79, 6.3], "O109": [4.63, 10.61, 2.49], "O110": [5.01, 8.07, 4.44]}}, "gap_in_hse06_ev": 5.25, "gap_in_r2scan_ev": 4.15, "levels": [{"charges": "+2/+1", "above_valence_edge_in_hse06_ev": 1.51, "below_conduction_edge_in_hse06_ev": 3.74, "above_valence_edge_in_r2scan_ev": 0.56}, {"charges": "+1/0", "above_valence_edge_in_hse06_ev": 0.83, "below_conduction_edge_in_hse06_ev": 4.42, "above_valence_edge_in_r2scan_ev": 0.16}, {"charges": "+2/0", "above_valence_edge_in_hse06_ev": 1.17, "below_conduction_edge_in_hse06_ev": 4.08, "above_valence_edge_in_r2scan_ev": 0.36}], "vertical_levels": [{"from_charge": "+1", "to_charge": "0", "above_valence_edge_in_hse06_ev": 2.31, "below_conduction_edge_in_hse06_ev": 2.94}], "u_by_charge_in_hse06_ev": {"+1": -0.68}, "states_in_hse06": [{"charge": "+2", "unpaired_electrons": 0, "carriers": "bound", "lowest_of_the_charges_tried_at_fermi_levels": "below 1.17 eV", "correction_included_in_hse06_ev": 0.28, "new_bonds_between_anions": ["O57–O91 at 1.46 Å"], "trapped_pairs": [{"what": "two holes, in a new bond", "mainly_on": [{"atom": "O57", "bonds": "O at 1.46, Hf at 2.25, Hf at 2.33, La at 2.62, La at 3.07 Å"}, {"atom": "O91", "bonds": "O at 1.46, Hf at 2.25, La at 2.79, La at 3.00, La at 3.07 Å"}]}], "other_minima": [{"uncorrected_energy_over_this_in_hse06_ev": 0.1, "unpaired_electrons": 0}], "unpaired_electrons_tried_in_either_method": [0], "starts": {"HSE06": 2, "r²SCAN": 16}, "largest_force_ev_per_angstrom": 0.036, "relaxed_positions_of_atoms_that_moved_over_0.15_angstrom": {"Hf9": [6.42, 11.58, 2.7], "Hf13": [10.51, 10.1, 4.43], "Hf19": [11.8, 11.91, 1.99], "La21": [11.81, 7.58, 2.62], "La24": [3.15, 1.36, 1.06], "La25": [8.85, 1.31, 4.83], "La37": [7.94, 2.3, 0.89], "La38": [1.8, 7.12, 7.43], "O48": [5.87, 10.23, 6.73], "O57": [0.89, -1.83, 5.28], "O58": [8.52, 10.77, 4.56], "O62": [3.23, 11.24, 8.72], "O70": [10.04, 9.77, 6.49], "O75": [-0.36, -2.05, 2.57], "O81": [1.21, 6.65, 9.72], "O84": [10.9, 12.11, 3.9], "O85": [3.2, 11.6, 5.52], "O87": [1.27, 0.57, 7.46], "O88": [7.14, 9.68, 2.06], "O91": [0.58, 8.67, 5.08], "O93": [3.82, 9.63, 10.96], "O102": [1.99, 11.3, 1.25], "O105": [-1.95, 8.26, 3.95], "O106": [2.46, 7.91, 2.63]}}, {"charge": "+1", "unpaired_electrons": 1, "carriers": "bound", "correction_included_in_hse06_ev": 0.07, "atoms_with_most_spin": [{"atom": "O108", "spin": 0.88, "bonds": "La at 2.46, La at 2.48, La at 2.53 Å"}, {"atom": "O97", "spin": 0.1, "bonds": "Hf at 2.15, Hf at 2.27, Hf at 2.29, La at 2.84 Å"}], "other_minima": [{"uncorrected_energy_over_this_in_hse06_ev": 0.08, "unpaired_electrons": 1}, {"uncorrected_energy_over_this_in_hse06_ev": 0.16, "unpaired_electrons": 1}], "unpaired_electrons_tried_in_either_method": [1], "starts": {"HSE06": 6, "r²SCAN": 9}, "largest_force_ev_per_angstrom": 0.011, "relaxed_positions_of_atoms_that_moved_over_0.15_angstrom": {"La25": [8.77, 1.08, 4.48], "La26": [11.28, 3.51, 7.87], "La31": [1.04, 1.21, 5.12], "O108": [10.47, 1.92, 6.15]}}, {"charge": "0", "unpaired_electrons": 0, "lowest_of_the_charges_tried_at_fermi_levels": "above 1.17 eV", "unpaired_electrons_tried_in_either_method": [0], "starts": {"HSE06": 2, "r²SCAN": 4}, "largest_force_ev_per_angstrom": 0.034}]}